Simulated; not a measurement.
{"formula": "Y3Zr4", "space_group": "P6_3/m", "property": "optical response and colour of a metal", "method": {"name": "r²SCAN", "program": "dft", "known_error": "In our tests on 21 metals, its reflectance near 633 nm missed the measured one by 4 percentage points in the median, but by 19 to 28 in copper, TiN and AuAl₂, and in an earlier test by 38 in VN."}, "notes": ["The spectrum is that of independent particles, without local fields or spin–orbit coupling. The free electrons' damping isn't calculated, but taken as 0.1 eV. The transitions between bands are smeared by 0.1 eV, and their lifetimes, which would smooth peaks and dips, are left out.", "A reflectance is a flat surface's at normal incidence, and the colour is that of its mirror reflection in daylight. They and ε are means over polarisations. The film is free-standing and has that mean ε, and the sunlight is AM1.5G. The sphere is far smaller than the wavelength, and a value for a range is a mean over photon energy.", "The lowest plasmon is taken as the first energy at which ε₁ rises through zero with an ε₂ under 2, or under 5 if that zero is sharp. The strongest peak of energy loss can lie far higher. Over 8 eV ε₁ often grazes zero, so the plasmon can be many eV wide, and another zero could have counted. Its energy hasn't been tested against measurement."], "values": {"unscreened_plasma_energy_of_free_electrons_eV": 2.04, "polarisation_of_plasmon_and_onset": "none, as they are those of the mean ε", "lowest_plasmon_eV": 8.84, "interband_onset_eV": null, "reflectance_percent": {"450 nm": 59, "550 nm": 60, "633 nm": 57, "650 nm": 57}, "permittivity_at_633_nm": {"ε1": -0.64, "ε2": 24}, "interband_ε2": {"0.5 eV": 71, "0.75 eV": 51, "1 eV": 39, "1.25 eV": 31, "1.5 eV": 29, "2 eV": 24, "3 eV": 13, "5 eV": 5.8}, "plasmonic_quality_−ε1/ε2_at_633_nm": 0.03, "colour_CIELAB": {"L*": 81, "a*": -2, "b*": 0, "C*": 2}, "sunlight_absorbed_by_an_opaque_piece_percent": 40, "daylight_through_a_10_nm_film_percent": 19, "width_of_hyperbolic_range_eV": 0.0, "absorption_of_a_small_sphere_in_water_um2_per_um3": {"400 to 700 nm": 14, "700 to 1350 nm": 4.7}, "mean_interband_ε2_from_800_to_2500_nm": 42}, "structure": {"cell": {"a": 9.079, "c": 5.291}, "sites": [["Y", "6h", 0.0584, 0.2571, 0.25], ["Zr", "2c", "1/3", "2/3", 0.25], ["Zr", "6h", 0.499, 0.3921, 0.25]], "relaxed_in": "r²SCAN", "starting_structure": "a calculated one from the Open Quantum Materials Database"}, "ground_state": {"method": "r²SCAN", "program": "dft", "energy_above_hull_meV_per_atom": 95, "magnetic_order": "none"}, "notes_on_the_results": {"notes": ["The free electrons' plasma energy is 2.04 eV (2.0 across c and 2.1 along c). The mean ε₁ first rises through zero at 0.61 eV, but with an ε₂ of 62 that is too damped to count as a plasmon. The lowest zero that is sharp, or has little loss, is the plasmon at 8.84 eV.", "The mean ε₂ of the transitions between bands is already over 1 at 0.3 eV, the lowest energy that is looked at, so no onset is given. A clear window, in which it stays under 1 just above the plasmon, is looked for only where the plasmon lies under 5 eV.", "At 633 nm, by axis, ε is 0.18 + 22i across c and −2.3 + 29i along c. Depending on the polarisation, it reflects 55% across c and 61% along c, a contrast of 6 points.", "The absorption of a small sphere of it in water has no strong, clear peak between 0.5 and 5 eV, but rises to 90 μm² per μm³ by 5 eV. The sphere's plasmon needs ε₁ near −3.5 and a small ε₂.", "From 1.56 eV to 2.14 eV, ε₁ is negative for one polarisation and positive for another, and that is the widest of several such stretches. But to count as hyperbolic it has to be larger in size than ε₂ in both, and no such range is 0.05 eV wide. Within that stretch it comes nearest at 2.08 eV, where ε is 0.74 + 22i across c and −5.5 + 29i along c."]}, "run_times": {"this_property": ["r²SCAN single point with independent-particle optics (14 atoms, 200 k-points, 256 bands, k·p interpolation between the k-points): 3.3 min on 4 vCPUs (Intel Xeon)."]}}